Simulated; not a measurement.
{"formula": "Ca2RhF8", "space_group": "C2/m", "property": "Bader charges", "method": {"name": "r²SCAN, with Bader's analysis of the density", "program": "our DFT code", "known_error": "In our tests on over 100 crystals, our DFT code's and VASP's mean charges of an element differed by 0.01 e in the median, and by about 0.3 e at most, in perchlorates, where our DFT code's match a calculation with all the electrons."}, "notes": ["Sites are numbered by element in the order of the structure's list, and are given only where an element's atoms differ by 0.05 e or more.", "A Bader charge is not an oxidation state: in a salt it's usually smaller, and in an alloy it also counts how the atoms share the space.", "Our own script averages the atoms' charges, and gives any maximum of the density on a bond between two like atoms of a non-metal or metalloid to those atoms.", "The remaining notes are on the crystal's structure and ground state.", "r²SCAN can choose the wrong magnetic order, or give one to a crystal that really has none."], "caution": "The crystal's structure or ground state is in some doubt; see the notes after the results.", "values": {"mean_charges_e": {"Ca": 1.71, "Rh": 2.05, "F": -0.68}, "charges_of_unlike_sites_e": {"F1": -0.59, "F2": -0.83, "F3": -0.66}, "mean_basin_volumes_Å3": {"Ca": 11.4, "Rh": 10.4, "F": 14.3}}, "structure": {"cell": {"a": 9.57, "b": 7.263, "c": 4.509, "beta": 109.64}, "sites": [["Ca", "4i", 0.3434, 0, 0.6417], ["Rh", "2a", 0, 0, 0], ["F", "4i", 0.1217, 0, 0.7508], ["F", "4i", 0.4092, 0, 0.1916], ["F", "8j", 0.1341, 0.1813, 0.2617]], "relaxed_in": "r²SCAN", "starting_structure": "a calculated one from the Alexandria database"}, "ground_state": {"method": "r²SCAN", "program": "our DFT code", "energy_above_hull_meV_per_atom": 0, "magnetic_order": "ferromagnetic", "kind_of_order_is_decided_in_this_method": false}, "notes_on_the_results": {"notes": ["The remaining notes are on the crystal's structure and ground state.", "The magnetic order is undecided, since the lowest states are too close to rank with confidence.", "A distortion to a lower symmetry strains the crystal by up to 0.7% and shifts atoms by up to 0.04 Å, which is averaged out in the structure that is given.", "Without a U, the gap in r²SCAN of a compound with moments on an open d shell can be several times too narrow.", "The ground state leaves out spin–orbit coupling, which is strong on Rh, and can change or remove the moments, and with them the order and any gap."]}, "run_times": {"this_property": ["Our DFT code, r²SCAN single point with Bader charges (22 atoms, 144 k-points, spin-polarised): 52 s on 16 vCPUs (AMD EPYC)."]}}